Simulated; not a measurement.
{"formula": "WMoSeS3", "space_group": "P-6m2", "property": "refractive index and optical absorption", "method": {"name": "r²SCAN+rVV10 by independent particles, moved to HSE06's gap, without excitons, local fields, phonons or spin–orbit coupling", "program": "dft", "known_error": "In our tests on 54 crystals with direct gaps over 1.2 eV, it missed the refractive index measured below the gap by 3% on average, while Abbe numbers were about a quarter too high, and absorption near the edge was often only half the measured."}, "notes": ["Local fields would lower the index and the absorption most for light polarised perpendicular to its layers. In our tests on four layered semiconductors, that index less the one within the layers was 0.2 to 0.6 too high, so a large birefringence may be half the real one, and a small one many times too small or of the wrong sign. If p, d or f levels of W form a band edge, spin–orbit coupling mixes them, which can brighten a weak or forbidden transition, though not one that parity forbids, and can shrink the spread between polarisations.", "The onsets share the error of HSE06's gap. In our tests on 150 semiconductors to which it gave 1 to 4 eV, HSE06 missed the measured gap by 0.3 eV on average, and was up to about 1 eV too narrow in ionic ones."], "caution": "Some of these results are doubtful; see the notes after them.", "values": {"refractive_index_at_long_wavelengths": 3.45, "electronic_permittivity": 11.9, "refractive_index_at_589_nm": 4.41, "refractive_index_at_589_nm_by_polarisation": {"across c": 4.92, "along c": 3.17}, "birefringence_at_long_wavelengths": 0.757, "birefringence_at_589_nm": 1.749, "abbe_number": null, "onset_of_direct_absorption_at_1_per_μm_eV": 1.99, "onset_above_band_gap_eV": 0.86, "onset_of_direct_absorption_at_10_per_μm_eV": 2.19, "direct_absorption_at_589_nm_per_μm": 4.4, "efficiency_of_an_ideal_solar_cell_0.5_μm_thick_by_direct_absorption_percent": 12.4}, "structure": {"cell": {"a": 3.201, "c": 25.282}, "sites": [["W", "2g", 0, 0, 0.2455], ["Mo", "1c", "1/3", "2/3", 0], ["Mo", "1d", "1/3", "2/3", 0.5], ["Se", "2g", 0, 0, 0.433], ["S", "2g", 0, 0, 0.0612], ["S", "2h", "1/3", "2/3", 0.1841], ["S", "2h", "1/3", "2/3", 0.3069]], "relaxed_in": "r²SCAN+rVV10", "starting_structure": "a calculated one from the Alexandria database"}, "ground_state": {"method": "r²SCAN+rVV10", "program": "dft", "energy_above_hull_meV_per_atom": 10, "magnetic_order": "none"}, "notes_on_the_results": {"notes": ["Every transition is moved up by 0.28 eV, which makes the least direct gap 1.25 eV, as in HSE06. The band gap in HSE06 is 1.13 eV, and without phonons nothing is absorbed between the two.", "The transition across r²SCAN+rVV10's least direct gap, at K, is forbidden or nearly so: its Kane energy 2|p|²/m is under 0.01 eV. The first transition at that point whose mean Kane energy is 1 eV or more lies 0.75 eV higher.", "Direct absorption that is under 1 per μm, but can still matter in a thick piece, begins at the least direct gap of 1.25 eV.", "Some polarisation reaches 1 per μm at 1.98 eV, and at 2.55 eV all of them do, a spread of 0.57 eV. By axis, it is first reached at 1.98 eV across c and 2.55 eV along c.", "Up to 8 eV, the mean ε₂, smoothed by 0.1 eV, has peaks of 16 at 3.1 eV and 13 at 5.5 eV.", "Light of 589 nm lies above the direct gap, so the index there is the real part of a complex one, which we haven't tested and which can change fast with the wavelength. The mean index rises by 0.3894 from 656 to 486 nm, for an Abbe number of 8.8, which doesn't count, since the crystal absorbs at or near those wavelengths.", "Sunlight (AM1.5G) offers 43.3 mA/cm² above the band gap of 1.13 eV, of which a film 500 nm thick on a mirror, with no reflection at its front, absorbs 16.5 by direct transitions. With only the radiative loss of a perfect absorber with that gap, a film's efficiency would be 12.4%.", "Spin–orbit coupling, which is left out, narrows the least direct gap by 0.13 eV, and may move the onsets by as much.", "The remaining notes are on the crystal's structure and ground state.", "The crystal's relaxation began in space group P3m1 with 12 atoms in the primitive cell, and ended within 0.03 Å of the higher symmetry of space group P-6m2.", "At its size, the gap in r²SCAN+rVV10 is typically 20 to 40% too narrow, by our tests, and can be under half the real one."]}, "run_times": {"this_property": ["HSE06 single point with band energies (12 atoms, 162 k-points, bands at 2 k-points): 57 s on 16 vCPUs (AMD EPYC).", "HSE06 single point (12 atoms, 162 k-points): 36 s on 16 vCPUs (AMD EPYC).", "r²SCAN+rVV10 single point with independent-particle optics (12 atoms, 242 k-points, 127 bands, k·p interpolation between the k-points): 83 s on 4 vCPUs (AMD EPYC).", "r²SCAN+rVV10 single point with independent-particle optics (12 atoms, 242 k-points, 1 k-point for the optics, 37 empty bands): 48 s on 4 vCPUs (AMD EPYC).", "Together these used 34 vCPU-minutes."]}}